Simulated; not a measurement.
{"formula": "NdFe2Ge2", "space_group": "I4/mmm", "property": "electron–phonon coupling and superconductivity", "method": {"name": "An attempt at harmonic phonons and their coupling to the electrons by linear response in r²SCAN, without spin–orbit coupling, and then at the isotropic Eliashberg equations, with an assumed μ* of 0.13, the conventional value (arXiv:cond-mat/9604124), which we take at the phonons' root mean square energy", "program": "our DFT code", "known_error": "In our tests on 39 superconductors it gave 0.3 to 5.5 times the measured transition temperature, and typically 1.3 times, on 20 its λ was typically 1.5 times the value inferred from experiment, and a few metals that hardly superconduct, or don't, got transitions of up to 12 K, but no crystal in those tests has 4f moments."}, "notes": ["Our DFT code relaxed the crystal again in r²SCAN, where its volume is 5.7% smaller, its cell's proportions change by 12% and its atoms move by up to 0.24 Å. Linear response gave its harmonic phonons and their coupling to the electrons, on a mesh that stands for a supercell 12 Å wide. The electrons' smearing of 0.4 eV, with which the phonons were calculated, can hide a weak charge-density wave. For the sums over the Fermi surface, the phonons and their coupling were interpolated onto a much denser mesh.", "The 4f moments of Nd, which would break the pairs and could remove any transition, are left out.", "The remaining notes are on the crystal's structure and ground state.", "Nd is calculated as trivalent, with its 4f electrons held in the core, so their moment and levels are left out. Its PAW file is pslibrary's, regenerated with an added f projector that was set by agreement with VASP.", "r²SCAN puts the magnetic metals Cr, Fe and Co too low in energy beside many of their compounds, so one that has been made can seem unstable, most of all where that element is among its competing phases.", "r²SCAN can give a metal moments that are too large, or that the real one lacks, and can choose the wrong order."], "caution": "Some of these results are doubtful; see the notes after them.", "values": {"electron_phonon_coupling_lambda": null, "superconducting_temperature_without_4f_moments_K": null}, "structure": {"cell": {"a": 4.008, "c": 10.932}, "sites": [["Nd", "2a", 0, 0, 0], ["Fe", "4d", 0, 0.5, 0.25], ["Ge", "4e", 0, 0, 0.3822]], "relaxed_in": "r²SCAN", "starting_structure": "a calculated one from the Materials Project"}, "ground_state": {"method": "r²SCAN", "program": "our DFT code", "energy_above_hull_meV_per_atom": 6, "magnetic_order_without_4f_moments": "ferromagnetic"}, "notes_on_the_results": {"notes": ["No value is given. The ground state has moments, which a run in PBEsol didn't keep, and this calculation is of the crystal without them.", "The run's numbers follow all the same. They may be far off.", "Coupling: λ = 0.24, with 0.63 states per eV per atom at r²SCAN's Fermi level. The phonons that couple have a logarithmic mean of 17.1 meV and a root mean square of 21.2 meV, so λ⟨ω²⟩ = 108 meV². That product goes inversely as the mass of the atoms that move, so it weighs light atoms most, and compares the strength of scattering only between crystals of like masses. The highest phonon is 39.7 meV.", "Phonons under 16.3 meV give half of λ. By wavevector, the 42% of the zone that couples most strongly gives half. The three lowest of the 15 branches give 34%. By the atoms that move, Nd gives 0.07, Fe gives 0.07 and Ge gives 0.09.", "Transition: the isotropic Eliashberg equations give none down to 0.1 K with an assumed repulsion of μ* = 0.13, or even 0.10.", "The coupling makes the electrons 1 + λ = 1.24 times as heavy, and with that their heat capacity over the temperature is γ = 9.25 mJ/(mol K²) per formula unit. The bands alone give a plasma energy of E = 3.6 eV and a Fermi speed of v = 0.36 × 10⁶ m/s, in the mean over directions. With no isotropic transition, no gap, penetration depth or coherence length is given.", "With an eighth of the points on the mesh for the Fermi surface, λ comes out within 1%. The full mesh's density of states is within 3% of the converged one. The phonons' own mesh wasn't refined. At q = (0.5, 0, 0.5) in the reciprocal axes of the cell that is given, where a distortion would double the primitive cell, the phonons are merely interpolated, so an instability there could be missed."]}, "run_times": {"this_property": ["Our DFT code, r²SCAN single point, 2 runs (5 atoms): 6 s (128 k-points) and 14 s (1,125 k-points) on 4 vCPUs (Intel Xeon).", "Our DFT code, r²SCAN relaxation, 2 runs (5 atoms, 512 k-points): 13 s (2 steps) and 17 s (6 steps) on 4 vCPUs (Intel Xeon).", "Our DFT code, r²SCAN DFPT electron–phonon coupling with its ground state, Boltzmann resistivity and Eliashberg equations (5 atoms, 432 k-points, 16-point q-mesh, 8,192-point fine k- and q-mesh): 75 min on 16 vCPUs (Intel Xeon).", "Together these used 20 vCPU-hours."]}}